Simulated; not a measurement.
{"title": "Ga(CH₃)₂* → GaCH₃* + CH₃(g), at a surface As atom on InAs(110)", "sort": "desorption of a radical", "process": "epitaxy on InAs from the vapour, or its doping, pretreatment or contamination", "equation": "Ga(CH₃)₂* → GaCH₃* + CH₃(g)", "surface": "InAs(110): unreconstructed, and the face of cleavage rather than the usual one of growth. It is clean but for the reacting site. The site is two bonded surface atoms (In and As), of which the first bears CH₃ and the second Ga(CH₃)₂. The step takes place at the second of those two atoms. In the equation, * marks a group on the surface.", "series": [{"series": "desorption of a radical, as the crystal changes (reaction: Ga(CH₃)₂* → GaCH₃* + CH₃(g); face: (110); cover of the other sites: none; group's atom: the anion; other atom's group: CH₃)", "what_changes": "the crystal", "here": "InAs, at a surface As atom"}, {"series": "desorption of a radical, as the reaction changes (crystal: InAs; face: (110); cover of the other sites: none; other atom's group: CH₃; at a surface As atom)", "what_changes": "the reaction", "here": "Ga(CH₃)₂* → GaCH₃* + CH₃(g)"}], "method": {"slab": "The slab has 5 atomic layers, and was built at the bulk's r²SCAN+rVV10 lattice constants. Its lowest layer is held, as is the underside's ending of H. The top's reconstruction and cover were chosen, and weren't tested against others. For this record DFT relaxed all but the 24 held atoms of the slab's 85 (GaIn₃₀As₃₀C₃H₂₁), in a periodic cell of 12.90 by 12.17 Å at 90° (1.57 nm²) that is 27.5 Å high.", "dft": "Plane-wave PAW DFT in our DFT code, with a cutoff of 510 eV (around which the plane waves fade out), a 2×2 mesh of k-points shifted from Γ by 0.5 and 0.5 of a step, Gaussian smearing of 0.02 eV and a dipole correction. Each gas is one molecule in a box, at the same cutoff. Structures were converged on r²SCAN+rVV10's own forces, to 0.03 eV/Å unless a doubt says otherwise, by our optimiser, in which a learned potential only chooses the next point. Each energy is then a single point with a search for lower electronic states, magnetic ones included. The values in HSE06-D3(BJ), rev-vdW-DF2, RPBE and ωB97M-V are such single points on r²SCAN+rVV10's structures, and not those methods' own minima or saddles. RPBE has no dispersion term, so can put a state that dispersion binds, as it does a large adsorbed molecule, far too high.", "search": "Where a state's sites or forms were searched, that was done with the potential PET-MAD (PET-MAD-S 1.6, learned from r²SCAN without spin), with D3(BJ) added. DFT relaxed the lowest few, and its lowest is given, passing over any that were seen to have split or swapped atoms. A lower form may exist."}, "known_errors": ["Too few measurements were found to check this sort of step. Against the measured barrier to methyl's desorption from GaAs(001), whose face and coverage needn't be ours, r²SCAN+rVV10 was 0.37 eV too low (19% of its size). On the same structures the error was 0.26 eV (13%) in HSE06-D3(BJ), 0.36 eV (18%) in rev-vdW-DF2, 0.74 eV (38%) in RPBE.", "On our structures, mostly of non-metals, VASP's single points repeated 133 of r²SCAN+rVV10's barriers to 0.008 eV on average (1% of their mean size), and 159 reaction energies to 0.012 eV (1%). A finer k-mesh moved such values by under 0.01 eV on average (under 1%), and by 0.17 eV at most.", "Energies are electronic ones, extrapolated to no smearing, with no zero-point, thermal or entropy terms and no spin–orbit coupling. They hold for this slab and coverage, and the slab's size wasn't varied for this case."], "doubts": ["Some of these results are doubtful; see the notes after them."], "values": [{"quantity": "desorption energy", "definition": "The energy that it takes to break the Ga–C bond and carry the radical to the gas, with the surface relaxed before and after. No path between the two was calculated.", "eV": {"r²SCAN+rVV10": 2.84, "HSE06-D3(BJ)": 3.06, "rev-vdW-DF2": 2.78, "RPBE": 2.3}, "agreement": "The slab's 3 methods with dispersion agree on the sign, and span 0.28 eV, or 10% of r²SCAN+rVV10's value. RPBE, without dispersion, has the same sign as r²SCAN+rVV10."}], "states": {"about": "All of these are r²SCAN+rVV10's, unless a key names another method. An atom's number is its place in the cell, and a bonded neighbour is any atom within about 1.3 times the sum of the covalent radii, which at a saddle can be a mere contact. Atoms' moments are Hirshfeld's. A slab's gap and edges are those of the whole thin slab at its k-points, surface states and underside included, so they aren't the material's own. Those points omit Γ, so they can overstate even the slab's gap, and serve only to compare states. Where a molecule has no bound empty level, its LUMO is a state of its box. The dipole is the whole cell's, and is positive where its positive end is on top.", "each": [{"state": "the surface before", "formula": "GaIn₃₀As₃₀C₃H₂₁", "forms_relaxed_by_dft": 2, "bonded_neighbours_Å": {"Ga77": "C82 1.96, C78 1.96, As4 2.40", "C78": "H80 1.09, H81 1.09, H79 1.09, Ga77 1.96"}, "bader_charges_e": {"Ga77": 1.13, "C78": -0.43}, "gap_eV": {"r²SCAN+rVV10": 1.84, "HSE06-D3(BJ)": 2.19}, "band_edges_from_the_vacuum_eV": {"r²SCAN+rVV10": {"highest_filled": -5.06, "lowest_empty": -3.22}, "HSE06-D3(BJ)": {"highest_filled": -5.24, "lowest_empty": -3.05}}, "dipole_e_Å": 0.37, "positions_Å": "As4 2.21 4.49 15.97; Ga77 2.07 2.55 17.38; C78 3.78 1.82 17.98; H79 4.14 2.41 18.84; H80 3.68 0.78 18.31; H81 4.56 1.91 17.22; C82 0.35 1.81 17.95"}, {"state": "the surface after", "formula": "GaIn₃₀As₃₀C₂H₁₈", "forms_relaxed_by_dft": 2, "bonded_neighbours_Å": {"Ga77": "C78 1.96, As4 2.46, As6 2.47"}, "bader_charges_e": {"Ga77": 0.92}, "moments_muB": {"cell": 1.0, "In9": 0.42, "As5": 0.17}, "gap_eV": {"r²SCAN+rVV10": 0.69, "HSE06-D3(BJ)": 0.9}, "band_edges_from_the_vacuum_eV": {"r²SCAN+rVV10": {"highest_filled": -4.45, "lowest_empty": -3.75}, "HSE06-D3(BJ)": {"highest_filled": -4.51, "lowest_empty": -3.61}}, "dipole_e_Å": 0.33, "positions_Å": "As4 2.00 4.38 16.07; As6 -1.94 4.33 16.14; Ga77 0.07 3.06 16.83; C78 0.11 1.55 18.08"}, {"state": "CH₃ in the gas", "formula": "CH₃", "bonded_neighbours_Å": {"C1": "H4 1.08, H3 1.08, H2 1.08"}, "bader_charges_e": {"C1": -0.1}, "moments_muB": {"molecule": 1.0, "C1": 0.82}, "homo_lumo_gap_eV": {"r²SCAN+rVV10": 3.84, "HSE06-D3(BJ)": 4.4}}]}, "notes_on_the_results": {"doubts": ["As DFT relaxed the state “the surface after”, As13–Ga77 parted."]}, "run_times": ["relaxations with the learned potential PET-MAD and D3(BJ), 2 runs (81 to 85 atoms): 81 to 120 s each on 8 vCPUs (Intel Xeon).", "r²SCAN+rVV10 relaxation in our DFT code, with the learned potential PET-MAD choosing the steps, 4 runs (81 to 85 atoms): 101 to 1,743 s each on 16 vCPUs (AMD EPYC, Intel Xeon).", "r²SCAN+rVV10 single point in our DFT code, with a search for lower electronic states, 4 runs (81 to 85 atoms): 248 to 817 s each on 16 vCPUs (AMD EPYC 9755, Intel Xeon, Intel Xeon 6975P-C).", "rev-vdW-DF2 single point in our DFT code, with a search for lower electronic states, 2 runs (81 to 85 atoms): 122 to 218 s each on 16 vCPUs (AMD EPYC).", "RPBE single point in our DFT code, with a search for lower electronic states, 2 runs (81 to 85 atoms): 100 to 225 s each on 16 vCPUs (AMD EPYC).", "HSE06-D3(BJ) single point in our DFT code, with a search for lower electronic states, 2 runs (81 to 85 atoms): 28 to 31 s each on one H100.", "ωB97M-V single point in our DFT code, with a search for lower electronic states (85 atoms): 83 s on one H100.", "r²SCAN+rVV10 relaxation of a molecule in our DFT code, with the learned potential PET-MAD choosing the steps (4 atoms): 38 s on 8 vCPUs (AMD EPYC).", "r²SCAN+rVV10 single point of a molecule in our DFT code, with a search for lower electronic states (4 atoms): 19 s on 8 vCPUs (AMD EPYC).", "rev-vdW-DF2 single point of a molecule in our DFT code, with a search for lower electronic states (4 atoms): 12 s on 8 vCPUs (AMD EPYC).", "RPBE single point of a molecule in our DFT code, with a search for lower electronic states (4 atoms): 8 s on 8 vCPUs (AMD EPYC).", "HSE06-D3(BJ) single point of a molecule in our DFT code, with a search for lower electronic states (4 atoms): 12 s on 8 vCPUs (AMD EPYC).", "ωB97M-V single point of a molecule in our DFT code, with a search for lower electronic states (4 atoms): 27 s on 8 vCPUs (AMD EPYC)."]}